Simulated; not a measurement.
{"formula": "Na3Ca3GaP4", "space_group": "P6_3mc", "property": "elastic stiffness", "method": {"name": "r²SCAN, from the stresses under strains of about 1% with the atoms relaxed, at 0 K", "program": "dft", "known_error": "In our tests of r²SCAN on semiconductors and insulators without moments, the bulk modulus was typically 6% from the measured one (167 crystals), and the shear modulus 4%, mostly too high (57)."}, "notes": ["The constants are the independent ones, in Voigt's notation, with x along a and y in the plane of a and b.", "The first three moduli are a polycrystal's, as Hill's means of Reuss's and Voigt's bounds, and they give the sound speeds and the Debye temperature. The hydrostatic bulk modulus is a single crystal's, in the limit of zero pressure. The minimum conductivity is Cahill's estimate of what vibrations alone would carry in the same solid fully disordered, at high temperature, and isn't the crystal's.", "An elastically stable crystal can still have unstable vibrations.", "The remaining notes are on the crystal's structure and ground state.", "The gap in r²SCAN is typically 20 to 30% too narrow, by our tests."], "values": {"bulk_modulus_GPa": 44.9, "shear_modulus_GPa": 26.3, "young_modulus_GPa": 65.9, "poisson_ratio": 0.26, "elastically_stable": true, "elastic_constants_GPa": {"C11": 81.6, "C12": 31.7, "C13": 21.7, "C33": 90.6, "C44": 24.0}, "density_g_per_cm3": 2.5, "hydrostatic_bulk_modulus_GPa": 44.9, "bulk_modulus_bounds_GPa": [44.9, 44.9], "shear_modulus_bounds_GPa": [26.0, 26.5], "universal_anisotropy_index": 0.1, "bulk_over_shear_modulus": 1.71, "young_moduli_along_x_y_z_GPa": [67.2, 67.2, 82.3], "linear_compressibilities_along_x_y_z_per_TPa": [7.39, 7.39, 7.5], "longitudinal_sound_speed_km_per_s": 5.65, "transverse_sound_speed_km_per_s": 3.24, "mean_sound_speed_km_per_s": 3.6, "debye_temperature_K": 376, "minimum_lattice_thermal_conductivity_W_per_m_K": 0.83}, "measured": ["Measured on Na3Ca3GaP4 (phase not stated): density 2.48 g/cm³ (200 K, hexagonal, X-ray density)."], "structure": {"cell": {"a": 9.15, "c": 7.017}, "sites": [["Na", "6c", 0.1364, 0.8636, 0], ["Ca", "6c", 0.4757, 0.5243, 0.3272], ["Ga", "2b", "1/3", "2/3", 0.7064], ["P", "2b", "1/3", "2/3", 0.0551], ["P", "6c", 0.1913, 0.8087, 0.5998]], "relaxed_in": "r²SCAN", "starting_structure": "a measured one from the Crystallography Open Database"}, "ground_state": {"method": "r²SCAN", "program": "dft", "energy_above_hull_meV_per_atom": 0, "magnetic_order": "none"}, "run_times": {"this_property": ["r²SCAN relaxation in a fixed cell for the elastic constants, 5 runs (22 atoms, 4×4×4 k-mesh): from 16 s (1 step) to 51 s (4 steps) on 16 vCPUs (AMD EPYC), summing to 2.8 min."]}}